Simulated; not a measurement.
{"formula": "C6H10Cl6O2", "space_group": "P2_1/c", "property": "relaxed structure and formation energy", "method": {"name": "r²SCAN+rVV10", "program": "dft", "known_error": "On molecular and organic crystals with hydrogen in our tests, none with a Hubbard U, it put 14 formation energies 0.1 eV per atom below their measured enthalpies, and made volumes 5% too small, on average. Its competing phases and elements may have used any of our builds. Put on one zero, their energies agreed within 0.13 meV per atom in nine of ten, but about one magnetic run in fifty ended in another state."}, "notes": ["The hull is built from a list of measured and predicted phases of these elements, in the same method. Most of those were relaxed by a learned potential and then loosely by DFT, which in a few left the potential's cell as it was.", "The formation energy leaves out zero-point energy, which matters with so much hydrogen.", "The cohesive energy is relative to free atoms, and not to free molecules.", "An organic compound can lie far above the hull and still keep, since its bonds change only over high barriers.", "The groups are judged by their atoms' distances, and leave out bonds to metals.", "A label such as C1 counts that element's sites, in the structure's order.", "The formation energy is relative to graphite, H₂ molecules, O₂ molecules and Cl₂ molecules.", "Our list of phases has no other structure of this formula, so none was compared.", "In a crystal of molecules, the gap in r²SCAN+rVV10 was typically 35 to 45% narrower than by G₀W₀ in our tests."], "structure": {"cell": {"a": 5.827, "b": 9.2, "c": 11.951, "beta": 107.53}, "sites": [["C", "4e", 0.0009, 0.1492, 0.0191], ["C", "4e", 0.1744, 0.5477, 0.4498], ["C", "4e", 0.4506, 0.0341, 0.2993], ["H", "4e", 0.078, 0.691, 0.5701], ["H", "4e", 0.0474, 0.2406, 0.0799], ["H", "4e", 0.1015, 0.5102, 0.3587], ["H", "4e", 0.347, 0.6013, 0.4609], ["H", "4e", 0.4059, 0.0509, 0.2049], ["O", "4e", 0.2215, 0.0757, 0.0263], ["Cl", "4e", 0.2334, 0.5211, 0.1409], ["Cl", "4e", 0.3111, 0.6307, 0.8216], ["Cl", "4e", 0.3381, 0.1831, 0.3608]], "relaxed_in": "r²SCAN+rVV10", "before_relaxation": {"source": "a measured one from the Crystallography Open Database", "space_group": "P2_1/c", "cell": {"a": 5.948, "b": 9.35, "c": 12.472, "beta": 106.99}, "sites": [["C", "4e", 0.008, 0.1454, 0.0218], ["C", "4e", 0.177, 0.5494, 0.4578], ["C", "4e", 0.4538, 0.0312, 0.2991], ["H", "4e", 0.038, 0.683, 0.554], ["H", "4e", 0.045, 0.217, 0.074], ["H", "4e", 0.121, 0.512, 0.378], ["H", "4e", 0.325, 0.596, 0.471], ["H", "4e", 0.4191, 0.049, 0.2211], ["O", "4e", 0.2216, 0.0686, 0.0339], ["Cl", "4e", 0.2397, 0.5218, 0.1471], ["Cl", "4e", 0.3214, 0.6302, 0.8201], ["Cl", "4e", 0.3429, 0.1741, 0.36]]}}, "values": {"formation_energy_eV_per_atom": -0.342, "energy_above_hull_meV_per_atom": 272, "cohesive_energy_eV_per_atom": 3.81, "band_gap_eV": 3.88, "gap_is_direct": false, "least_direct_gap_eV": 3.95, "density_g_per_cm3": 1.78, "volume_Å3_per_atom": 12.73, "magnetic_order": "none", "covalent_groups_of_non_metals_per_formula_unit": {"C4H8O2": 1, "CHCl3": 2}, "dimensions_of_bonding": 0, "is_polar": false, "nearest_neighbours_Å": {"C–H": 1.09, "C–O": 1.43, "C–Cl": 1.77}, "neighbours": {"C1 and C2": "2 H at 1.09 to 1.10 Å (109° apart), 1 O at 1.43 Å and 1 C at 1.51 Å (O–C–C 110 to 111°)", "C3": "1 H at 1.09 Å and 3 Cl (2 at 1.77 and 1 at 1.78 Å)", "H1, H2, H3, H4 and H5": "1 C at 1.09 to 1.10 Å", "O": "2 C at 1.43 Å (110° apart)", "Cl1, Cl2 and Cl3": "1 C at 1.77 to 1.78 Å"}, "lowest_mixture_of_other_formulas": [{"formula": "(H3O)Cl", "space_group": "R3m", "share_of_atoms": 0.417, "formation_energy_eV_per_atom": -0.969, "structure_is_from": "the Materials Project"}, {"formula": "HCl", "space_group": "Cmc2_1", "share_of_atoms": 0.333, "formation_energy_eV_per_atom": -0.632, "structure_is_from": "the Materials Project"}, {"formula": "C", "share_of_atoms": 0.25}], "energy_above_that_mixture_meV_per_atom": 272}, "measured": ["Measured at 200 K: a = 5.948 Å, b = 9.350 Å, c = 12.472 Å and β = 106.99° (Yufit and Howard, CrystEngComm, 2012; COD 7207490). The relaxed volume is 7.9% smaller. In the measured cell, the relaxed fractional coordinates put every atom but H within 0.12 Å of its measured place, and every H within 0.28 Å. A measured place of H is often rough, above all where it was found with X-rays, which hardly see H and put it too near the atom that it is bonded to.", "Measured: volume 13.82 Å³/atom (200 K, diffraction)."], "notes_on_the_results": {"notes": ["DFT reaches this structure both by itself and after a learned potential has taken the relaxation's first steps. No distortion of lower symmetry was looked for, except any that an order of spins or orbitals brings, so the crystal may be unstable against one.", "Its volume ends 8% smaller than in the measured structure from which it began. The calculation leaves out thermal and zero-point expansion.", "The strongest bonds, judged by their lengths, form separate C₄H₈O₂ and CHCl₃ groups, and the shortest contact between those is H–O at 2.09 Å. Between atoms other than H it is C–O at 3.15 Å.", "The relaxed crystal is itself among the listed phases, and the Materials Project or the COD lists a sample in its space group.", "No moments survive from a start with parallel spins.", "The band gap is indirect, from the zone-boundary point k = (0, 0.5, 0) to the zone-boundary point k = (0.5, 0, 0). The least direct gap lies at the zone-boundary point k = (0.5, 0, 0). Here k is in the reciprocal axes of the conventional cell."]}, "run_times": {"relaxation_and_ground_state": ["The learned potential PET-MAD, first guess at the structure, which DFT may not use (48 atoms): 15 s on 4 vCPUs (AMD EPYC).", "r²SCAN+rVV10 single point, 2 runs (48 atoms, 16 k-points, spin-polarised): 11 to 18 s each on 16 vCPUs (AMD EPYC).", "r²SCAN+rVV10 relaxation, 3 runs (48 atoms): from 13 s (12 k-points, 13 steps) to 28 s (16 k-points, 13 steps) on 16 vCPUs (AMD EPYC), summing to 56 s.", "r²SCAN+rVV10 single point with band energies, 2 runs (48 atoms, 16 k-points): 14 s (bands at 29 k-points) and 20 s (bands at 70 k-points) on 16 vCPUs (AMD EPYC).", "Together these used 33 vCPU-minutes."]}}